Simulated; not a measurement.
{"formula": "Ce3Sn", "space_group": "Pm-3m", "property": "Mössbauer parameters", "of": {"nucleus": "119Sn"}, "method": {"name": "r²SCAN", "program": "dft", "known_error": "In our tests its isomer shifts missed 27 measured ones by 0.12 mm/s on average, and its splittings were typically a quarter off, and too large for tin(II)."}, "notes": ["The parameters are for atoms at rest. Velocities are for the γ ray of 23.87 keV.", "The hyperfine field rests on the calculated magnetic order, leaves out its orbital and dipolar parts, and isn't given as a value. At Sb in Pd₂MnSb it was 15% too large (Phys. Rev. C 13, OSTI 7362589).", "The isomer shift is against CaSnO₃ or SnO₂, from the density at the nucleus by a straight line that is fitted to the measured shifts of 27 sites. How well it ranks similar crystals hasn't been tested.", "The values leave out spin–orbit coupling.", "The remaining notes are on the crystal's structure and ground state.", "r²SCAN leaves the 4f electron of trivalent Ce at the Fermi level, which can make an insulator a metal. A partly filled 4f shell has several states in r²SCAN, and a calculation can end in one that is up to 0.1 eV per atom above the lowest.", "r²SCAN can give a metal moments that are too large, or that the real one lacks, and can choose the wrong order."], "values": {"sites": {"Sn": {"isomer_shift_mm_per_s": 1.75, "quadrupole_splitting_mm_per_s": 0, "contact_hyperfine_field_T": null}}}, "structure": {"cell": {"a": 4.874}, "sites": [["Ce", "3c", 0, 0.5, 0.5], ["Sn", "1a", 0, 0, 0]], "relaxed_in": "r²SCAN", "starting_structure": "a measured one from the Crystallography Open Database"}, "ground_state": {"method": "r²SCAN", "program": "dft", "energy_above_hull_meV_per_atom": 0, "magnetic_order": "ferromagnetic"}, "notes_on_the_results": {"notes": ["At Sn the calculation gives a contact hyperfine field of −21.4 T, counted as positive along the crystal's net spin moment.", "By Löwdin's projections, Sn's valence shell holds 1.31 s and 2.97 p electrons. These counts move charge from anions to cations, so they compare only between sites with like neighbours, and to about 0.03 electron. In a few test crystals an s electron was worth about +3.6 mm/s of shift, and a p electron −0.4."]}, "run_times": {"this_property": ["r²SCAN single point with electric field gradients (4 atoms, 8,192 k-points, spin-polarised): 64 s on 16 vCPUs (AMD EPYC).", "r²SCAN single point with electric field gradients (4 atoms, 3,456 k-points, spin-polarised): 91 s on 4 vCPUs (AMD EPYC).", "r²SCAN single point (4 atoms, 2,048 k-points, spin-polarised): 58 s on 4 vCPUs (AMD EPYC).", "Together these used 27 vCPU-minutes."]}}